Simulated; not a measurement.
{"film": "amorphous InGaZnO₄ (cooled at 3 K/ps)", "defect": "one H in an oxygen vacancy", "method": "Plane-wave PAW DFT in VASP 6.6.1, with the potentials In_d, Ga_d_GW, Zn, O and H, at 450 eV, in a periodic amorphous cell of about 72 metal atoms, made self-consistent at the one k-point (¼, ¼, ¼). Each run begins with a rough one in PBEsol, which in a charged cell gives a BRMIX warning, as it starts from neutral atoms. Every run is a single point at a structure that r²SCAN relaxed in our DFT code, in a cell that a learned potential had quenched. A defect's structure is a minimum from a search about one site. It needn't be the lowest there, nor its charge the stable one. The cell has one defect for about 100 O, and a uniform background cancels any charge. Its O are matched to the perfect film's by the least movement, which also names any vacant site, and a distance from the defect is from the nearest of that site and its H. r²SCAN and LAK are meta-GGAs, and HSE06 is a screened hybrid. A shift is a core electron's binding energy, as XPS sees it, less its element's mean in the perfect cell. An initial-state shift has no hole, and is that of the depth of r²SCAN's 1s level, for the metals too. A shift with the hole comes from the cost in total energy of taking an electron from one atom's O 1s, In 3d, Ga 2p or Zn 2p shell and out of the cell, while the valence electrons relax, without spin, and the atoms and the other core electrons are held. That cost less the 1s level's depth is set against its mean over eight O, or two atoms of that metal, drawn at random from the perfect cell, and the difference is added to the initial-state shift. A defect's cell is aligned with the perfect one on the levels of the half of the atoms that lie furthest from the defect. The atoms described are any hydroxyl's O, the nearest metal to any H on metal and, where electrons are trapped, the nearby metal or pair of metals whose spheres gain most s electrons in r²SCAN. Beside an H, those must also match the metals that hold the electrons in our DFT code. If that leaves no O or no metal, the most changed one is added, which is that within 4 Å whose 1s level the defect moves most, up or down. In, Ga and Zn count as bonded to O within 2.65, 2.35 and 2.5 Å, and to H within 2.45, 2.2 and 2.25, and H to O within 1.3.", "film's_making": "The film is modelled by 8 cubic, periodic and stoichiometric cells of 168 atoms, with no surface and no hydrogen of their own. A learned potential cooled each from a melt, at 3 K/ps from 1,900 to 700 K, at no pressure. r²SCAN relaxed the cells to zero pressure, though a cube keeps a shear stress of about 1 GPa, and aged them: it put a vacancy (neutral, and +2) or a proton at each O, or a hydride beside each metal atom, relaxed, undid that and relaxed again, and kept any form that was over 0.04 eV lower with no O–O or metal–metal bond. A wider search can still find lower ones. A sputtered or ALD film isn't made so, and its structure may differ.", "known_errors": "An initial-state shift can have the wrong sign beside a defect: in our first 450 or so defects, r²SCAN's hole added 0.4 to 1.0 eV at a hydroxyl, and took 0.3 to 1.0 eV from a metal with trapped electrons, 0.2 ± 0.1 from a hydride's metal and 0.1 ± 0.2 from an O beside a vacancy. Beside a charged defect that was alone, with no free carriers, the shifts would be roughly 0.2 eV higher for each positive charge and lower for each negative one, which can be 100% of them, and that isn't added. The few drawn atoms leave the zero of the shifts with a hole unsure by about 0.04 eV, or 8% of a shift of 0.5 eV. In five defects' cells, a cutoff of 600 eV or four k-points moved r²SCAN's shifts by at most 0.01 eV, or 2% of their mean size. Between gases, such shifts were within about 5% of those of PySCF with all electrons, though each metal had only two or three gases. No larger cell was tried, and no second code has repeated a film.", "lab_check": "Against hydroxyls' measured O 1s shifts in eight crystalline hydroxides and oxyhydroxides, r²SCAN's were 14% (0.16 eV) off on average, mostly too small, which passes our bar of 25%. LAK's and HSE06's were 12% off. In amorphous InGaZnO₄, ZnGa₂O₄ and ZnAl₂O₄, seven separations of O 1s from a metal's line, less the same in that metal's own oxide, were 92% (0.23 eV) off in r²SCAN, which misses that bar, though the sources themselves scatter by 0.1 to 0.3 eV. The shifts of metal–metal bonds in GaSe and InSe had the right sign and were 33% too small, but are too few for a test. No shift at a vacancy or a hydride was checked.", "series": "XPS shifts: single H atoms in oxygen vacancies in amorphous InGaZnO₄ (cooled at 3 K/ps)", "cell": {"name": "cell 1, site 120", "atoms_with_no_defect": "In24 Ga24 Zn24 O96", "side_Å": 12.86, "film's_density_g/cm³": 5.88}, "charge": "−1", "hydrogen_is": "H on metal", "metals_about_the_vacant_site_in_the_perfect_film": "InGaZn2", "atoms_within_4_Å_of_the_defect_or_described_below,_by_their_numbers_in_this_cell,_xyz_in_Å": "the vacant site: -0.35 3.07 2.03; H 167: 0.00 0.00 0.00; Ga 28: -1.13 2.92 1.13; Ga 40: -0.39 -1.39 -0.47; Ga 39: -0.62 2.94 3.67; O 135: 0.27 1.60 1.24; Zn 59: -0.48 0.05 2.13; O 77: -0.21 4.57 0.40; Zn 70: 0.65 1.89 -1.05; O 156: 1.53 0.44 -2.06; O 108: -2.15 -1.14 -1.05; Zn 66: -2.51 0.90 -0.53; O 107: 0.13 -2.55 0.93; Ga 30: 1.60 4.43 0.63; O 150: -0.41 1.05 3.99; O 80: -1.24 2.38 -0.87; O 165: -2.63 1.55 1.28; O 102: 1.84 4.93 2.40; In 11: 2.31 1.17 1.45; O 86: 1.58 -0.53 2.47; O 119: 0.60 -2.42 -1.63; O 152: 0.72 3.51 4.88; O 147: -2.03 3.53 4.77; O 134: 2.19 2.80 -0.05; Ga 27: 1.73 -1.30 -2.60; O 88: -1.64 -1.23 2.91; O 120: -2.77 5.36 0.77; Ga 43: -1.08 6.24 0.36; Zn 48: -1.55 5.38 4.71; O 118: 3.30 2.26 2.86; Ga 37: 3.17 4.01 3.34; O 123: -1.68 1.11 -3.44", "about_this_form": ["A wider search in r²SCAN has since found a lower form at this site and charge.", "In r²SCAN this form's highest filled level lies over the conduction edge or within 0.3 eV of it, so in a larger cell the band may take its electrons.", "Its H is bonded as at charge +1, and metals nearby trap the two further electrons. Except in Ga-rich films with no In, such forms nearly always lie over their site's form at +1 in HSE06, even with the Fermi level at the conduction edge."], "atoms": [{"line": "O 1s of atom 135", "is": "the most changed O within 4 Å", "neighbours_(and_how_many_O_each_metal_has)": "Ga at 1.93 Å (4 O), Zn at 1.93 Å (4 O), In at 2.10 Å (5 O), Zn at 2.34 Å (5 O); H at 2.04 Å", "from_the_defect_Å": 1.78, "in_the_perfect_film": "Ga at 1.85 Å (4 O), Zn at 1.97 Å (4 O), Zn at 2.14 Å (5 O), In at 2.21 Å (5 O)", "moved_from_there_Å": 1.37, "initial-state_shift_in_r²SCAN_eV": -0.45, "of_which_the_change_from_the_perfect_film_eV": -0.82, "shift_with_the_hole_eV": {"r²SCAN": -0.72, "LAK": -0.8, "HSE06": -0.75}}, {"line": "Ga 2p of atom 40", "is": "the nearest metal to an H on metal", "neighbours": "O at 1.84, 1.87 and 1.89 Å; H at 1.52 Å; nearest metal Zn at 2.97 Å", "from_the_defect_Å": 1.52, "in_the_perfect_film": "O at 1.84, 1.85, 1.85 and 1.87 Å; nearest metal Zn at 2.96 Å", "moved_from_there_Å": 0.34, "initial-state_shift_in_r²SCAN_eV": 0.22, "of_which_the_change_from_the_perfect_film_eV": 0.05, "shift_with_the_hole_eV": {"r²SCAN": 0.02, "LAK": 0.0, "HSE06": 0.04}}, {"line": "Ga 2p of atom 39", "is": "a metal with a share of the trapped electrons", "neighbours": "O at 1.88, 1.89 and 1.92 Å; nearest metal Ga at 2.60 Å", "from_the_defect_Å": 1.68, "in_the_perfect_film": "O at 1.83, 1.83, 1.86 and 1.86 Å; nearest metal Zn at 2.82 Å", "moved_from_there_Å": 0.23, "s_electrons_gained_in_r²SCAN": 0.11, "initial-state_shift_in_r²SCAN_eV": -0.37, "of_which_the_change_from_the_perfect_film_eV": -0.21, "shift_with_the_hole_eV": {"r²SCAN": -0.95, "LAK": -1.01, "HSE06": -1.01}}, {"line": "Ga 2p of atom 28", "is": "a metal with a share of the trapped electrons", "neighbours": "O at 1.93, 2.03, 2.03 and 2.07 Å; nearest metal Ga at 2.60 Å", "from_the_defect_Å": 1.21, "in_the_perfect_film": "O at 1.89, 1.89, 1.89, 1.97 and 2.14 Å; nearest metal Zn at 2.92 Å", "moved_from_there_Å": 0.84, "s_electrons_gained_in_r²SCAN": 0.08, "initial-state_shift_in_r²SCAN_eV": 0.08, "of_which_the_change_from_the_perfect_film_eV": 0.01, "shift_with_the_hole_eV": {"r²SCAN": -0.46, "LAK": -0.49, "HSE06": -0.49}}], "other_atoms_within_4_Å": {"columns": "the atom (and its neighbours), its distance from the defect in Å, its initial-state shift in r²SCAN, and the change in that from the perfect film, in eV", "rows": ["Zn 59 (4 O and 1 H, was 4 O) 2.18 0.28 -0.02", "O 77 (Ga3) 2.21 0.11 -0.02", "Zn 70 (5 O) 2.26 0.09 0.15", "O 156 (InGaZn) 2.60 -0.26 0.01", "O 108 (In2GaZn, was InGaZn) 2.65 0.57 0.24", "Zn 66 (4 O) 2.72 0.36 0.14", "O 107 (In3Ga) 2.72 0.31 0.10", "Ga 30 (4 O, was 5 O) 2.75 -0.01 0.07", "O 150 (InGaZn2) 2.82 0.02 -0.44", "O 80 (InGaZn2) 2.82 -0.25 -0.36", "O 165 (InGaZn, was InGaZn2) 2.85 -0.15 -0.51", "O 102 (InGa2) 2.89 0.07 0.09", "In 11 (5 O) 2.97 -0.14 0.09", "O 86 (In2Zn2, was In2Zn) 2.98 0.20 0.68", "O 119 (InGa2) 2.98 0.20 -0.02", "O 152 (InGaZn) 3.08 -0.47 -0.23", "O 147 (Ga2Zn) 3.25 -0.42 -0.45", "O 134 (InGaZn2) 3.29 0.10 -0.21", "Ga 27 (4 O) 3.39 -0.26 0.07", "O 88 (In2Zn) 3.56 -0.44 -0.02", "O 120 (Ga3) 3.56 0.00 -0.21", "Ga 43 (5 O, was 4 O) 3.65 0.12 0.02", "Zn 48 (4 O) 3.73 0.00 -0.16", "O 118 (InGaZn) 3.83 -0.26 0.10", "Ga 37 (4 O) 3.86 -0.19 0.11", "O 123 (In2Ga) 3.99 -0.39 0.10"]}, "initial-state_shifts_in_r²SCAN_of_the_cell's_95_O": {"mean_change_from_the_perfect_film_of_the_18_within_4_Å_eV": -0.11, "greatest_eV": {"here": 0.88, "at_the_same_sites_in_the_perfect_film": 0.87}, "number_over_+0.8_eV": {"here": 2, "at_the_same_sites_in_the_perfect_film": 1}}, "rough_addition_to_the_shifts_beside_the_defect_if_it_were_alone,_with_no_background_or_free_carriers,_as_a_point_charge_in_the_film's_calculated_static_permittivity_eV": -0.21, "mean_seconds_for_one_hole_on_16_vCPUs,_with_the_last_two_starting_from_r²SCAN's_orbitals": {"the start in PBEsol": 255, "r²SCAN": 421, "LAK": 426, "HSE06": 2189}, "run_times": ["r²SCAN ground state, with core levels and field gradients, in VASP, 2 runs (168 atoms): 471 to 587 s each on 16 vCPUs (AMD EPYC, Intel Xeon).", "single points with a core hole in r²SCAN, then LAK, then HSE06, in VASP, 4 runs (168 atoms): 2,760 to 4,112 s each on 16 vCPUs (Intel Xeon).", "LAK ground state, with core levels and field gradients, in VASP (168 atoms): 1,289 s on 16 vCPUs (AMD EPYC).", "HSE06 ground state, with core levels and field gradients, in VASP (168 atoms): 3,192 s on 16 vCPUs (AMD EPYC)."]}